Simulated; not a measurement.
{"formula": "Au3SbS3", "space_group": "R3c", "property": "electric field gradients and quadrupole couplings", "method": {"name": "r²SCAN", "program": "dft", "known_error": "These runs use's own PAW data, which differ from the ground state's."}, "notes": ["The gradients are for atoms at rest. Vzz is the tensor's principal value of largest size. A coupling is the size of eQVzz/h, for the isotope's tabulated quadrupole moment Q (Stone, IAEA, INDC(NDS)-0833, 2021).", "Spin–orbit coupling is left out, which can move the gradients at and beside Au and Sb. In our tests it moved some heavy elements' by next to nothing, and Bi's in Bi₂Se₃ by over half.", "The remaining notes are on the crystal's structure and ground state.", "The gap in r²SCAN is typically 20 to 30% too narrow, by our tests."], "caution": "The crystal's structure or ground state is in some doubt; see the notes after the results.", "structure": {"cell": {"a": 10.95, "c": 9.265}, "sites": [["Au", "18b", 0.0629, 0.281, 0], ["Sb", "6a", 0, 0, 0.3147], ["S", "18b", 0.2103, 0.4445, 0.8309]], "relaxed_in": "r²SCAN", "starting_structure": "a guess, made by putting other elements into another crystal's structure, and relaxing or resizing it with learned potentials"}, "values": {"sites": {"Au": {"Vzz_1e21_V_per_m2": -48.0, "asymmetry": 0.24, "Vzz_axis": "towards a neighbouring S", "isotope": "197Au", "quadrupole_coupling_size_MHz": 635, "highest_NQR_line_MHz": 320}, "Sb": {"Vzz_1e21_V_per_m2": -21.4, "asymmetry": 0.0, "isotope": "121Sb", "quadrupole_coupling_size_MHz": 281, "highest_NQR_line_MHz": 84.3}, "S": {"Vzz_1e21_V_per_m2": -9.81, "asymmetry": 0.59, "isotope": "33S", "quadrupole_coupling_size_MHz": 16.5, "highest_NQR_line_MHz": 8.69}}}, "ground_state": {"method": "r²SCAN", "program": "dft", "energy_above_hull_meV_per_atom": 3, "magnetic_order": "none"}, "notes_on_the_results": {"notes": ["By Löwdin's projections in the DFT code, Au's d orbitals hold 9.66 electrons, and dxy + dx²−y² − (dxz + dyz)/2 − dz² is +0.24, with z along the axis of Vzz. These counts move charge from anions to cations, so they compare only between sites with like neighbours, and to about 0.03 electron. A positive imbalance makes Vzz more positive, but uneven p orbitals, which aren't counted, often outweigh it.", "The gradient at Au is less sure than the known error says. Those of linear gold(I) were 11 to 38% too small, and those of square-planar gold(III) up to 1.9 mm/s off, most of all where the measured one is near zero.", "The remaining notes are on the crystal's structure and ground state.", "Learned potentials relaxed some other structures of this formula and put them higher, and DFT didn't calculate them, so one may still be lower."]}, "run_times": {"this_property": ["r²SCAN single point with electric field gradients (14 atoms, 144 k-points): 42 s on 4 vCPUs (Intel Xeon).", "r²SCAN single point (14 atoms, 144 k-points): 17 s on 4 vCPUs (AMD EPYC).", "Together these used 3.9 vCPU-minutes."]}}